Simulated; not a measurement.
{"formula": "KPuO(AsO4)", "space_group": "C2/c", "property": "Bader charges", "method": {"name": "r²SCAN+U (U = 1 eV on Pu), with Bader's analysis of the density", "program": "our DFT code", "known_error": "In our tests on over 100 crystals, our DFT code's and VASP's mean charges of an element differed by 0.01 e in the median, and by about 0.3 e at most, in perchlorates, where our DFT code's match a calculation with all the electrons."}, "notes": ["Sites are numbered by element in the order of the structure's list, and are given only where an element's atoms differ by 0.05 e or more.", "A Bader charge is not an oxidation state: in a salt it's usually smaller, and in an alloy it also counts how the atoms share the space.", "Our own script averages the atoms' charges, and gives any maximum of the density on a bond between two like atoms of a non-metal or metalloid to those atoms.", "The values leave out spin–orbit coupling.", "The remaining notes are on the crystal's structure and ground state.", "r²SCAN+U can choose the wrong magnetic order, or give one to a crystal that really has none."], "caution": "The crystal's structure or ground state is in some doubt; see the notes after the results.", "values": {"mean_charges_e": {"K": 0.87, "Pu": 2.52, "As": 2.83, "O": -1.25}, "charges_of_unlike_sites_e": {"O1": -1.16, "O2": -1.27, "O3": -1.27}, "mean_basin_volumes_Å3": {"K": 19.6, "Pu": 16.7, "As": 8.0, "O": 17.2}}, "structure": {"cell": {"a": 7.413, "b": 9.818, "c": 7.895, "beta": 115.01}, "sites": [["K", "4e", 0, 0.3341, 0.25], ["Pu", "4a", 0, 0, 0], ["As", "4e", 0, 0.6845, 0.25], ["O", "4e", 0, 0.0691, 0.25], ["O", "8f", 0.0913, 0.2163, 0.6281], ["O", "8f", 0.1783, 0.4193, 0.9]], "relaxed_in": "r²SCAN+U (U = 1 eV on Pu)", "starting_structure": "a calculated one from the Alexandria database"}, "ground_state": {"method": "r²SCAN+U", "program": "our DFT code", "energy_above_hull_meV_per_atom": 14, "magnetic_order": "ferromagnetic", "kind_of_order_is_decided_in_this_method": false}, "notes_on_the_results": {"notes": ["The remaining notes are on the crystal's structure and ground state.", "The ground state's moments on plutonium are the spins alone, without the orbital moments that spin–orbit coupling brings. The real moments on plutonium, and their order, may be quite different, or they may vanish.", "The magnetic order is undecided, since the lowest states are too close to rank with confidence."]}, "run_times": {"this_property": ["Our DFT code, r²SCAN+U single point with Bader charges (16 atoms, 180 k-points, spin-polarised): 48 s on 16 vCPUs (Intel Xeon)."]}}